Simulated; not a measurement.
{"formula": "AcPuO4(OH)2", "space_group": "P-1", "property": "refractive index and optical absorption", "method": {"name": "r²SCAN by independent particles, moved to HSE06's gap, without excitons, local fields, phonons or spin–orbit coupling", "program": "dft", "known_error": "We have no test on magnets, and in our tests on 54 other crystals with direct gaps over 1.2 eV, it missed the refractive index measured below the gap by 3% on average."}, "notes": ["In a magnet one shift for all transitions is crude, and those within an ion's own shell, which colour many such crystals, are missing. With Pu, spin–orbit coupling could lower the edge by anything from almost nothing to about 1.2 eV, and no value from this spectrum is corrected for that. If p, d or f levels of Pu form a band edge, spin–orbit coupling mixes them, which can brighten a weak or forbidden transition, though not one that parity forbids. r²SCAN misplaces the f levels of Pu, so the transitions from or to them are unreliable.", "Spin–orbit coupling, which is left out, splits a partly filled f shell, and may change the gap and this spectrum markedly.", "The onsets share the error of HSE06's gap. We have no test on such magnets, and in our tests on four magnetic dioxides of actinides HSE06 missed the measured gap by 0.3 eV on average.", "The remaining notes are on the crystal's structure and ground state.", "A partly filled 5f shell has several states in r²SCAN, and a calculation can end in one that is up to 0.1 eV per atom above the lowest, with another gap and another ranking of the magnetic orders.", "r²SCAN puts the filled 5f levels of plutonium too high and the empty ones too low, so the real gap may be much wider than r²SCAN's, as it was by 1.5 to 2 eV in our tests of three dioxides.", "With spin–orbit coupling a gap in r²SCAN is usually too narrow, so it needn't be nearer the real one than the gap without.", "r²SCAN can choose the wrong magnetic order, or give one to a crystal that really has none."], "caution": "The crystal's structure or ground state is in some doubt; see the notes after the results.", "values": {"refractive_index_at_long_wavelengths": 2.06, "electronic_permittivity": 4.24, "refractive_index_at_589_nm": 2.13, "refractive_index_at_589_nm_by_polarisation": {"at 51° from c": 1.86, "at 32° from a": 2.21, "at 46° from b": 2.3}, "birefringence_at_long_wavelengths": 0.39, "birefringence_at_589_nm": 0.436, "abbe_number": 19, "onset_of_direct_absorption_at_1_per_μm_eV": 3.58, "onset_above_band_gap_eV": 0.17, "onset_of_direct_absorption_at_10_per_μm_eV": 3.86, "direct_absorption_at_589_nm_per_μm": 0, "efficiency_of_an_ideal_solar_cell_0.5_μm_thick_by_direct_absorption_percent": 1.0}, "structure": {"cell": {"a": 4.747, "b": 6.587, "c": 4.622, "alpha": 68.45, "beta": 79.46, "gamma": 70.62}, "sites": [["Ac", "1a", 0, 0, 0], ["Pu", "1h", 0.5, 0.5, 0.5], ["O", "2i", 0.0708, 0.7709, 0.6194], ["O", "2i", 0.253, 0.5249, 0.2193], ["O", "2i", 0.4203, 0.2224, 0.7803], ["H", "2i", 0.0651, 0.324, 0.295]], "relaxed_in": "r²SCAN", "starting_structure": "a calculated one from the Alexandria database"}, "ground_state": {"method": "r²SCAN", "program": "dft", "energy_above_hull_meV_per_atom": 25, "magnetic_order": "antiferromagnetic"}, "notes_on_the_results": {"notes": ["Every transition is moved up by 1.40 eV, which makes the least direct gap 3.44 eV, as in HSE06. The band gap in HSE06 is 3.40 eV, and without phonons nothing is absorbed between the two.", "The transition across r²SCAN's least direct gap is forbidden or nearly so: its Kane energy 2|p|²/m is under 0.01 eV. No transition at that point up to 3.0 eV higher has a mean Kane energy of 1 eV.", "The polarisations' onsets lie close together: their spread, from where one reaches 1 per μm to where all do, is 0.08 eV.", "Up to 10 eV, the mean ε₂, smoothed by 0.1 eV, has 5 peaks, of which the lowest in energy and the most prominent are 3.2 at 4.4 eV, 3.2 at 6.3 eV, 3.9 at 7.8 eV and 3.2 at 8.6 eV.", "The remaining notes are on the crystal's structure and ground state.", "The crystal's relaxation moved far from the starting structure.", "The ground state's moments on plutonium are the spins alone, without the orbital moments that spin–orbit coupling brings. The real moments on plutonium, and their order, may be quite different, or they may vanish."]}, "run_times": {"this_property": ["HSE06 single point with band energies, 2 runs (20 atoms, 36 k-points, bands at 8 k-points, spin-polarised): 7.0 to 8.3 min each on 32 vCPUs (AMD EPYC).", "PBEsol+U single point, 2 runs (20 atoms, 12 k-points, spin-polarised): 13 to 15 s each on 4 vCPUs (Intel Xeon).", "PBEsol+U search for the lowest filling of the orbitals (20 atoms, 12 k-points, spin-polarised, light settings): 24 s on 4 vCPUs (AMD EPYC).", "r²SCAN single point with independent-particle optics, 2 runs (20 atoms, 189 k-points, spin-polarised): 1.7 min (1 k-point for the optics, 76 empty bands) and 14 min (105 empty bands, k·p interpolation between the k-points) on 16 vCPUs.", "Together these used 12 vCPU-hours."]}}